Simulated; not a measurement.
{"formula": "CaCuTeO5", "space_group": "C2/c", "property": "relaxed structure and formation energy", "method": {"name": "r²SCAN", "program": "dft", "known_error": "On oxides and halides in our tests, it missed measured formation enthalpies by 0.07 eV per atom and volumes by 1% on average. Its competing phases and elements may have used any of our builds. Put on one zero, their energies agreed within 0.13 meV per atom in nine of ten, but about one magnetic run in fifty ended in another state."}, "notes": ["A learned potential took the relaxation's first steps, and DFT finished it. No distortion of lower symmetry was looked for, except any that an order of spins or orbitals brings, so the crystal may be unstable against one.", "The values with spin–orbit coupling rest on a further run, with no atom moved and the spins started along c. All the others leave it out.", "The hull is built from a list of measured and predicted phases of these elements, in the same method. Most of those were relaxed by a learned potential and then loosely by DFT, which in a few left the potential's cell as it was.", "In our tests the cohesive energies of 22 transition metals missed by 0.4 eV per atom on average, and a compound carries its elements' errors in proportion.", "A label such as O1 counts that element's sites, in the structure's order.", "The formation energy is relative to fcc Ca, fcc Cu, trigonal Te and O₂ molecules.", "Our list of phases has no other structure of this formula, so none was compared.", "Its gap is called direct or indirect in the zone of the magnetic cell, which is twice as large as the crystal's primitive cell and folds its bands.", "r²SCAN can choose the wrong magnetic order, or give one to a crystal that really has none."], "caution": "Some of these results are doubtful; see the notes after them.", "structure": {"cell": {"a": 6.22, "b": 9.335, "c": 7.374, "beta": 111.04}, "sites": [["Ca", "4e", 0, 0.3274, 0.25], ["Cu", "4e", 0, 0.676, 0.25], ["Te", "4a", 0, 0, 0], ["O", "4e", 0, 0.0722, 0.25], ["O", "8f", 0.0741, 0.1954, 0.5791], ["O", "8f", 0.1783, 0.4674, 0.9303]], "relaxed_in": "r²SCAN", "before_relaxation": {"source": "a calculated one from the Alexandria database", "space_group": "C2/c", "cell": {"a": 6.358, "b": 9.443, "c": 7.49, "beta": 111.77}, "sites": [["Ca", "4e", 0, 0.3268, 0.25], ["Cu", "4e", 0, 0.6769, 0.25], ["Te", "4a", 0, 0, 0], ["O", "4e", 0, 0.0734, 0.25], ["O", "8f", 0.0763, 0.1962, 0.5799], ["O", "8f", 0.1783, 0.4679, 0.9274]]}}, "values": {"formation_energy_eV_per_atom": -1.611, "energy_above_hull_meV_per_atom": 54, "cohesive_energy_eV_per_atom": 4.42, "band_gap_eV": 1.1, "gap_is_direct": false, "least_direct_gap_eV": 1.11, "density_g_per_cm3": 5.17, "volume_Å3_per_atom": 12.49, "magnetic_order": "antiferromagnetic", "kind_of_order_is_decided_in_this_method": true, "net_moment_μB_per_formula_unit": 0.0, "formation_energy_with_spin_orbit_eV_per_atom": -1.602, "band_gap_with_spin_orbit_eV": 1.09, "dimensions_of_bonding": 3, "is_polar": false, "nearest_neighbours_Å": {"Te–O": 1.9, "Cu–O": 1.91, "Ca–O": 2.37}, "neighbours": {"Ca": "9 O (7 at 2.37 to 2.61 and 2 at 3.22 Å) [4 more O at 3.86 to 3.91 Å]", "Cu": "4 O (2 at 1.91 and 2 at 1.93 Å) [CuO₄, with angles of 92, 101, 102 and 132°]", "Te": "6 O (2 at 1.90, 2 at 1.92 and 2 at 1.96 Å) [TeO₆ octahedron, angles 83 to 97°]", "O1": "2 Te at 1.96 Å (140° apart) and 1 Ca at 2.38 Å", "O2": "1 Cu at 1.91 Å, 1 Te at 1.92 Å (Cu–O–Te 135°) and 2 Ca at 2.50 and 2.61 Å", "O3": "1 Te at 1.90 Å, 1 Cu at 1.93 Å (Te–O–Cu 126°) and 2 Ca at 2.37 and 3.22 Å"}, "shortest_distances_of_other_pairs_Å": {"Ca–Cu": 3.25, "Ca–Te": 3.4}, "lowest_mixture_of_other_formulas": [{"formula": "CaTeO4", "space_group": "Pbcn", "share_of_atoms": 0.75, "formation_energy_eV_per_atom": -1.963, "structure_is_from": "the Materials Project"}, {"formula": "CuO", "space_group": "C2/c", "share_of_atoms": 0.25, "formation_energy_eV_per_atom": -0.771, "structure_is_from": "the Materials Project"}], "energy_above_that_mixture_meV_per_atom": 54}, "notes_on_the_results": {"notes": ["Through its 9 O, Ca shares edges with 4 Ca, 3 Cu and 4 Te, and corners with 2 Cu and 2 Te. Through its 4 O, Cu shares edges with 3 Ca, and corners with 2 Ca and 4 Te. Through its 6 O, Te shares edges with 4 Ca, and corners with 2 Ca, 4 Cu and 2 Te (Te–O–Te 140°).", "Without a U, the gap in r²SCAN of a compound with moments on an open d shell can be several times too narrow."]}, "run_times": {"relaxation_and_ground_state": ["The learned potential PET-MAD, first guess at the structure, which DFT may not use (16 atoms): 13 s on 4 vCPUs (AMD EPYC).", "r²SCAN single point, 2 runs (16 atoms): 12 s (45 k-points, spin-polarised) and 13 s (100 k-points, light settings) on 4 vCPUs (AMD EPYC).", "r²SCAN single point, 17 runs (spin-polarised): from 8 s (16 atoms, 120 k-points, light settings) to 25 s (32 atoms, 96 k-points) on 16 vCPUs (AMD EPYC), summing to 3.6 min.", "r²SCAN relaxation (16 atoms, 100 k-points, spin-polarised, 7 steps): 21 s on 16 vCPUs (AMD EPYC).", "r²SCAN single point with band energies, 4 runs (32 atoms, spin-polarised): from 11 s (20 k-points, bands at 14 k-points) to 54 s (96 k-points, bands at 87 k-points) on 16 vCPUs (AMD EPYC), summing to 2.1 min.", "r²SCAN+SOC single point with band energies (32 atoms, 20 k-points, bands at 14 k-points): 44 s on 16 vCPUs (AMD EPYC).", "Together these used 1.9 vCPU-hours."]}}